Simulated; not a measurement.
{"step": "COOH* → CO2* + H*", "face": "Al₃Ta(110)", "about": "Part of a network of reactions for the thermal atomic layer deposition of Al3Ta on itself. The slab was cut from the crystal at rev-vdW-DF2's lattice (a = 3.846, c = 8.550 Å), and is 8.1 Å thick, with its lowest 57% of atoms held and Al outermost. In rev-vdW-DF2 it had the lowest surface energy of 23 endings of 9 low-index faces that aren't polar, each in its smallest cell, at chemical potentials midway between those of the film's equilibria with its two neighbouring solids. In rev-vdW-DF2's tests of this slab with Cl, CO and an adatom, a finer k-mesh than the energies' moved an energy of adsorption by up to 0.01 eV (0.7%), a wider cell (where the site was the same) by 0.01 eV (0.6%), and more held layers by 0.04 eV (2.3%), where the percentages are of those energies' mean size.", "method": "Plane-wave PAW DFT in our DFT code. rev-vdW-DF2 made the structures and vibrations, from starts that learned potentials proposed, and r²SCAN+rVV10, optB88-vdW and RPBE are single points on those structures. optB88-vdW is close kin to rev-vdW-DF2, so their agreement shows little, and RPBE has no dispersion, so it binds large fragments too weakly. A star marks what is adsorbed. Each fragment is alone in its cell on a clean face, where a film that grows is crowded and rough. Energies are electronic, with no zero-point energy unless they say so. The slab is Al66Ta18, with its lowest 48 atoms held, in a cell of 1.40 nm² by 25 Å, with a dipole correction. Its k-mesh is 2×2 shifted for structures and 3×3 for energies, which are extrapolated from a Gaussian smearing of 0.2 eV. Each energy had a search for lower electronic states. rev-vdW-DF2's also tested for a magnet, and the other methods have spin only where it found one. Wavenumbers are with the slab held still, so by the reduced mass the stretch of a bond to one of its atoms is too low, by up to about half where that atom is much the lighter. Reactants and products are each at their lowest found, and apart, from runs that aren't among those timed here. Atoms count as bonded within 1.22 times the sum of their covalent radii plus 0.1 Å, and hollows of different stacking aren't told apart.", "search": "The learned potential PET-MAD began 18 scans and 40 guesses with the bonds half made, and refined the lowest, which it also tried at 24 other places. Another learned potential climbed from 32 copies of the lowest tops. DFT tried 2 of the lowest paths, and a lower one may exist. Moves between sites and conformers are taken to be faster than the step. One calculator jumped between all these structures, which is the likely cause of any warning on its trajectory's energy.", "known_errors": ["Against 15 barriers of small molecules on Ru, Rh, Ir and NiAl, derived from measurements (three are those of functionals that match molecular beams, one of them RPBE), the mean absolute error was 0.41 eV (46% of the mean size) in rev-vdW-DF2, 0.50 (55%) in r²SCAN+rVV10, 0.35 (39%) in optB88-vdW and 0.16 (18%) in RPBE. On average rev-vdW-DF2 put the 7 from the gas 0.56 eV (77%) too low, the 5 splittings on the surface 0.29 eV (31%) too low and the 3 recombinations 0.28 eV (22%) too high. In rev-vdW-DF2, 29 differences between them of over 0.2 eV (0.87 on average) were 58% off, and 86% had the right sign. So rev-vdW-DF2 missed our pass mark (0.2 eV and 25%, with differences under 50% off and 85% right in sign). RPBE met it. Trends between faces are barely tested. No measured case had a halogen, a precursor or a large ligand, or was on Mo or a silicide.", "A random 162 steps were searched again on PET-MAD alone, about three times as hard and from another seed. In rev-vdW-DF2 its top was over 0.1 eV lower (about 14% of a typical barrier) in 24, and that much higher in 11. Only 10 of the lower ones were converged saddles that lead to the products, and those were at most 0.5 eV lower.", "As a test of the program alone, VASP made r²SCAN+rVV10 single points on the same structures for 1099 steps of smaller fragments without spin. Its barriers differed from our DFT code's by a mean 0.004 eV (0.6% of their mean size), and by at most 0.03."], "outcome": "The top is a saddle that was converged on DFT's forces, with a negative curvature along its mode. DFT relaxations from its two sides gave the structures before and after it. Those could stop at 0.05 eV/Å, so either may be a shelf and no true minimum.", "top_above_the_reactants_eV": {"rev-vdW-DF2": 0.88, "r²SCAN+rVV10": 0.96, "optB88-vdW": 0.95, "RPBE": 1.21, "range": "0.33 eV, 33% of their mean size (0.08 eV without RPBE)"}, "reaction_energy_eV": {"rev-vdW-DF2": -0.13, "r²SCAN+rVV10": -0.08, "optB88-vdW": -0.15, "RPBE": 0.18, "range": "0.33 eV, 244% of their mean size (0.07 eV without RPBE)", "signs": "differ, but only by RPBE's"}, "rates": {"about": "By transition-state theory, at kT/h over the highest in free energy of the top and the two sides, with no tunnelling, diffusion or count of equivalent paths. Where two fragments meet, a constant is per site, and is to be multiplied by both coverages. The adsorbate's atoms vibrate harmonically on a rigid slab, with imaginary modes and those under 50 cm⁻¹ raised to that, which understates the entropy of what is loosely bound.", "°C": [200, 300, 400], "forward": {"rev-vdW-DF2_zero_point_change_to_the_top_eV": -0.22, "rev-vdW-DF2_prefactor_over_the_top_at_300_°C_per_s": "2.0e+12", "log10_rate_constant_per_s": {"rev-vdW-DF2": [5.2, 6.4, 7.4], "r²SCAN+rVV10": [4.4, 5.8, 6.8], "optB88-vdW": [4.4, 5.9, 6.9], "RPBE": [1.7, 3.6, 4.9], "range": [3.5, 2.8, 2.5], "range_without_RPBE": [0.8, 0.6, 0.6]}}, "backward": {"rev-vdW-DF2_zero_point_change_to_the_top_eV": -0.05, "rev-vdW-DF2_prefactor_over_the_top_at_300_°C_per_s": "9.2e+12", "log10_rate_constant_per_s": {"rev-vdW-DF2": [2.7, 4.5, 5.8], "r²SCAN+rVV10": [2.5, 4.3, 5.7], "optB88-vdW": [1.8, 3.8, 5.2], "RPBE": [2.5, 4.4, 5.7], "range": [0.9, 0.7, 0.6], "range_without_RPBE": [0.9, 0.7, 0.6]}}}, "in_rev-vdW-DF2": {"apart": {"COOH*": "O to 1 Al; C to 1 Al", "H*": "H to 2 Al", "CO2*": "O to 1 Al (×2); C to 2 Al and 1 Ta"}, "along_the_path": {"before": {"eV_against_the_top_on_the_structures_mesh": -0.43, "parting_O3–H4_Å": 0.99, "bonded": "O to 2 Al; C to 2 Al and 1 Ta"}, "top": {"eV_against_the_top_on_the_structures_mesh": 0.0, "parting_O3–H4_Å": 1.33, "bonded": "O to 2 Al; C to 2 Al and 1 Ta"}, "after": {"eV_against_the_top_on_the_structures_mesh": -2.45, "parting_O3–H4_Å": 2.81, "bonded": "O to 3 Al; C to 1 Ta; H to 2 Al"}}, "at_the_top": {"bonds_to_the_slab_Å": {"O1–Al(s)": [1.94, 1.94], "C2–Ta(s)": [2.24], "C2–Al(s)": [2.47, 2.47]}, "own_bonds_Å": {"O1–C2": 1.43, "C2–O3": 1.26}, "bader_charge_e": -2.0, "bader_charges_e": {"O1": -1.39, "C2": 0.77, "O3": -1.08, "H4": -0.3}, "work_function_eV": {"clean": 4.01, "with_it": 4.3}, "d_band_centre_of_the_bonded_atoms_when_clean_eV": 0.47, "largest_move_of_a_slab_atom_Å": 0.13, "wavenumbers_cm-1": "1418i 109 200 293 304 376 534 667 702 815 1101 1423", "structure_Å": "O1 0.00 0.00 1.27; C2 0.00 -1.40 0.95; O3 -0.01 -2.12 1.99; H4 0.00 -3.34 1.46; Al(s) -1.43 0.39 0.02; Al(s) 1.43 0.39 0.02; Ta(s) 0.00 -1.83 -1.25"}}, "notes": ["Past the top further bonds part, to give CO* + H* + O*, so the path doesn't end at the equation's products, and any backward rate follows only from detailed balance."], "run_times": ["a search for a fragment's poses with the learned potential PET-MAD (88 atoms): 464 s on 16 vCPUs (Intel Xeon).", "a search for a step's saddles with the learned potential PET-MAD (88 atoms): 828 s on 16 vCPUs (Intel Xeon).", "rev-vdW-DF2 search for a saddle and its ends in our DFT code, with the learned potential PET-MAD choosing the steps (88 atoms): 723 s on 16 vCPUs (Intel Xeon).", "rev-vdW-DF2 relaxation of a slab in our DFT code (84 atoms): 35 s on 16 vCPUs (AMD EPYC).", "rev-vdW-DF2 single point on a slab in our DFT code, with a search for lower electronic states, 3 runs (84 to 88 atoms): 18 to 299 s each on 16 vCPUs (AMD EPYC, Intel Xeon).", "r²SCAN+rVV10 single point on a slab in our DFT code, with a search for lower electronic states, 2 runs (84 to 88 atoms): 126 to 195 s each on 16 vCPUs (AMD EPYC, Intel Xeon).", "optB88-vdW single point on a slab in our DFT code, with a search for lower electronic states, 2 runs (84 to 88 atoms): 29 to 63 s each on 16 vCPUs (AMD EPYC).", "RPBE single point on a slab in our DFT code, with a search for lower electronic states, 2 runs (84 to 88 atoms): 28 to 140 s each on 16 vCPUs (AMD EPYC, Intel Xeon).", "searches for saddles and their ends with a learned potential, and not DFT (88 atoms): 5 s on one shared H100.", "rev-vdW-DF2 force constants of an adsorbate by finite differences in our DFT code (88 atoms): 506 s on 16 vCPUs (Intel Xeon)."]}